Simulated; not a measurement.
{"formula": "Sr2N2I", "space_group": "C2/c", "property": "magnetic ground state among collinear orders", "method": {"name": "r²SCAN", "program": "dft", "known_error": "On insulators without a U in our tests, it told rightly whether a magnet has a net moment or is an antiferromagnet in 124 of 135, missed measured ordered moments by 0.4 μB on average, and gave an order to 9 of 22 that really have none. Its competing phases and elements may have used any of our builds. Put on one zero, their energies agreed within 0.13 meV per atom in nine of ten, but about one magnetic run in fifty ended in another state."}, "notes": ["The moments are spins alone, and a site's is that within a sphere whose radius is about 0.4 of its atom's shortest bond.", "The values leave out spin–orbit coupling."], "caution": "Some of these results are doubtful; see the notes after them.", "structure": {"cell": {"a": 15.849, "b": 4.287, "c": 7.014, "beta": 101.12}, "sites": [["Sr", "8f", 0.1597, 0.2118, 0.1626], ["N", "8f", 0.2257, 0.3605, 0.5267], ["I", "4e", 0, 0.7325, 0.25]], "relaxed_in": "r²SCAN", "starting_structure": "a calculated one from the Alexandria database"}, "values": {"magnetic_order": "antiferromagnetic", "kind_of_order_is_decided_in_this_method": true, "net_moment_μB_per_formula_unit": 0.0, "site_moments_μB": {"N": [0.12, -0.12]}, "list_of_orders": [{"order": "the ground state's order", "energy_meV_per_magnetic_atom": -12.0}, {"order": "parallel spins", "energy_meV_per_magnetic_atom": 0}, {"order": "no moments", "energy_meV_per_magnetic_atom": 1.7}]}, "ground_state": {"method": "r²SCAN", "program": "dft", "energy_above_hull_meV_per_atom": 2}, "notes_on_the_results": {"notes": ["By their coarse meshes of k-points, the list's energies can be several meV off.", "Spins are parallel out to 1.32 Å, and opposed in all of the N–N pairs at 3.46 Å and in half at 3.71 Å.", "This is the lowest state found from seven collinear starts. The list's distances and energies, per N, are from rougher runs with fewer k-points, on the structure relaxed from parallel spins. With the two compared states relaxed and with the full k-points, this state lies 15.2 meV per N below parallel spins.", "In its magnetic order, a distortion shifts atoms by up to 0.01 Å, which is averaged out in the structure that is given.", "In r²SCAN, a gap as narrow as this crystal's is often half the real one, or less."]}}